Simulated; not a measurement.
{"formula": "HgSn2I4", "space_group": "R-3m", "property": "Bader charges", "method": {"name": "r²SCAN+rVV10, with Bader's analysis of the density", "program": "our DFT code", "known_error": "In our tests on over 100 crystals, our DFT code's and VASP's mean charges of an element differed by 0.01 e in the median, and by about 0.3 e at most, in perchlorates, where our DFT code's match a calculation with all the electrons."}, "notes": ["A Bader charge is not an oxidation state: in a salt it's usually smaller, and in an alloy it also counts how the atoms share the space.", "Our own script averages the atoms' charges, and gives any maximum of the density on a bond between two like atoms of a non-metal or metalloid to those atoms.", "The values leave out spin–orbit coupling.", "The remaining notes are on the crystal's structure and ground state.", "The gap of a halide in r²SCAN+rVV10 is typically 25 to 35% too narrow, by our tests.", "With spin–orbit coupling a gap in r²SCAN+rVV10 is usually too narrow, so it needn't be nearer the real one than the gap without."], "structure": {"cell": {"a": 4.444, "c": 49.647}, "sites": [["Hg", "3a", 0, 0, 0], ["Sn", "6c", 0, 0, 0.4288], ["I", "6c", 0, 0, 0.1333], ["I", "6c", 0, 0, 0.2757]], "relaxed_in": "r²SCAN+rVV10", "starting_structure": "a calculated one from the Alexandria database"}, "values": {"mean_charges_e": {"Hg": -0.01, "Sn": 0.95, "I": -0.47}, "mean_basin_volumes_Å3": {"Hg": 45.7, "Sn": 25.0, "I": 46.6}}, "ground_state": {"method": "r²SCAN+rVV10", "program": "our DFT code", "energy_above_hull_meV_per_atom": 55, "magnetic_order": "none"}, "run_times": {"this_property": ["Our DFT code, r²SCAN+rVV10 single point with Bader charges (7 atoms, 169 k-points): 37 s on 4 vCPUs (Intel Xeon)."]}}